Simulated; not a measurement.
{"formula": "Hf3TaRh2", "space_group": "P4/mmm", "property": "optical response and colour of a metal", "method": {"name": "r²SCAN", "program": "dft", "known_error": "In our tests on 21 metals, its reflectance near 633 nm missed the measured one by 4 percentage points in the median, but by 19 to 28 in copper, TiN and AuAl₂, and in an earlier test by 38 in VN."}, "notes": ["The spectrum is that of independent particles, without local fields or spin–orbit coupling. The free electrons' damping isn't calculated, but taken as 0.1 eV. The transitions between bands are smeared by 0.1 eV, and their lifetimes, which would smooth peaks and dips, are left out.", "A reflectance is a flat surface's at normal incidence, and the colour is that of its mirror reflection in daylight. They and ε are means over polarisations. The film is free-standing and has that mean ε, and the sunlight is AM1.5G. The sphere is far smaller than the wavelength, and a value for a range is a mean over photon energy. The dip is the lowest clear local minimum from 390 to 750 nm, and its place is only rough.", "The lowest plasmon is taken as the first energy at which ε₁ rises through zero with an ε₂ under 2, or under 5 if that zero is sharp. The strongest peak of energy loss can lie far higher. Over 8 eV ε₁ often grazes zero, so the plasmon can be many eV wide, and another zero could have counted. Its energy hasn't been tested against measurement."], "structure": {"cell": {"a": 3.273, "c": 10.097}, "sites": [["Hf", "1a", 0, 0, 0], ["Hf", "2g", 0, 0, 0.3202], ["Ta", "1d", 0.5, 0.5, 0.5], ["Rh", "2h", 0.5, 0.5, 0.1532]], "relaxed_in": "r²SCAN", "starting_structure": "a calculated one from the Alexandria database"}, "values": {"unscreened_plasma_energy_of_free_electrons_eV": 4.81, "least_unscreened_plasma_energy_over_polarisations_eV": 2.48, "polarisation_of_plasmon_and_onset": "across c", "lowest_plasmon_eV": 20.13, "interband_onset_eV": null, "reflectance_percent": {"450 nm": 42, "550 nm": 52, "633 nm": 64, "650 nm": 66}, "permittivity_at_633_nm": {"ε1": -8.5, "ε2": 15}, "dip_in_reflectance": {"wavelength_nm": 420, "reflectance_percent": 41}, "interband_ε2": {"0.5 eV": 63, "0.75 eV": 53, "1 eV": 49, "1.25 eV": 39, "1.5 eV": 31, "2 eV": 14, "3 eV": 12, "5 eV": 12}, "plasmonic_quality_−ε1/ε2_at_633_nm": 0.57, "colour_CIELAB": {"L*": 78, "a*": 4, "b*": 11, "C*": 12}, "sunlight_absorbed_by_an_opaque_piece_percent": 38, "daylight_through_a_10_nm_film_percent": 32, "width_of_hyperbolic_range_eV": 0.0, "absorption_of_a_small_sphere_in_water_um2_per_um3": {"400 to 700 nm": 19, "700 to 1350 nm": 3.6}, "mean_interband_ε2_from_800_to_2500_nm": 46}, "ground_state": {"method": "r²SCAN", "program": "dft", "energy_above_hull_meV_per_atom": 30, "magnetic_order": "none"}, "notes_on_the_results": {"notes": ["The free electrons' plasma energy is 4.81 eV (5.6 across c and 2.5 along c). The plasmon is given for light polarised across c, where the crystal conducts best. That polarisation's ε₁ first rises through zero at 2.70 eV, but with an ε₂ of 9.4 that is too damped to count as a plasmon. The lowest zero that is sharp, or has little loss, is the plasmon at 20.13 eV.", "Up to 8 eV, the mean ε₂ of the transitions between bands has a local peak of 14 at 4.6 eV. For light polarised across c, the ε₂ of the transitions between bands is already over 1 at 0.3 eV, the lowest energy that is looked at, so no onset is given. A clear window, in which it stays under 1 just above the plasmon, is looked for only where the plasmon lies under 5 eV.", "At 633 nm, depending on the polarisation, it reflects 66% across c and 59% along c, a contrast of 7 points.", "The absorption of a small sphere of it in water has no strong, clear peak between 0.5 and 5 eV, but rises to 42 μm² per μm³ by 5 eV. The sphere's plasmon needs ε₁ near −3.5 and a small ε₂.", "From 0.32 eV to 1.53 eV, ε₁ is negative for one polarisation and positive for another, and that is the widest of several such stretches. But to count as hyperbolic it has to be larger in size than ε₂ in both, and no such range is 0.05 eV wide. Within that stretch it comes nearest at 0.68 eV, where ε is −42 + 64i across c and 19 + 57i along c."]}, "run_times": {"this_property": ["r²SCAN single point with independent-particle optics (6 atoms, 588 k-points, 147-point k-mesh for the optics, 128 bands, k·p interpolation between the k-points): 46 s on 4 vCPUs (AMD EPYC)."]}}